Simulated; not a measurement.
{"formula": "DyPt4In4", "space_group": "P6_3/mmc", "property": "optical response and colour of a metal", "method": {"name": "r²SCAN", "program": "our DFT code", "known_error": "In our tests on 21 metals, its reflectance near 633 nm missed the measured one by 4 percentage points in the median, but by 19 to 28 in copper, TiN and AuAl₂, and in an earlier test by 38 in VN."}, "notes": ["The spectrum is that of independent particles, without local fields or spin–orbit coupling. The free electrons' damping isn't calculated, but taken as 0.1 eV. The transitions between bands are smeared by 0.1 eV, and their lifetimes, which would smooth peaks and dips, are left out.", "A reflectance is a flat surface's at normal incidence, and the colour is that of its mirror reflection in daylight. They and ε are means over polarisations. The film is free-standing and has that mean ε, and the sunlight is AM1.5G. The sphere is far smaller than the wavelength, and a value for a range is a mean over photon energy. The dip is the lowest clear local minimum from 390 to 750 nm, and its place is only rough.", "The 4f electrons of Dy are held in the core, so every transition from or to them is missing.", "The lowest plasmon is taken as the first energy at which ε₁ rises through zero with an ε₂ under 2, or under 5 if that zero is sharp. The strongest peak of energy loss can lie far higher. Over 8 eV ε₁ often grazes zero, so the plasmon can be many eV wide, and another zero could have counted. Its energy hasn't been tested against measurement.", "The remaining notes are on the crystal's structure and ground state.", "Dy is calculated as trivalent, with its 4f electrons held in the core, so their moment and levels are left out. Its PAW file is pslibrary's, regenerated with an added f projector that was set by agreement with VASP.", "The ground state's values with spin–orbit coupling are our DFT code's without it, plus the changes that VASP finds in r²SCAN, since our DFT code can't add it with our PAW files that hold 4f electrons in the core."], "values": {"unscreened_plasma_energy_of_free_electrons_eV": 5.1, "least_unscreened_plasma_energy_over_polarisations_eV": 2.88, "polarisation_of_plasmon_and_onset": "across c", "lowest_plasmon_eV": 12.52, "interband_onset_eV": null, "reflectance_percent": {"450 nm": 43, "550 nm": 51, "633 nm": 60, "650 nm": 60}, "permittivity_at_633_nm": {"ε1": -5.0, "ε2": 17}, "dip_in_reflectance": {"wavelength_nm": 400, "reflectance_percent": 40}, "interband_ε2": {"0.5 eV": 54, "0.75 eV": 37, "1 eV": 25, "1.25 eV": 16, "1.5 eV": 18, "2 eV": 16, "3 eV": 10, "5 eV": 8.4}, "plasmonic_quality_−ε1/ε2_at_633_nm": 0.29, "colour_CIELAB": {"L*": 77, "a*": 2, "b*": 9, "C*": 9}, "sunlight_absorbed_by_an_opaque_piece_percent": 40, "daylight_through_a_10_nm_film_percent": 31, "width_of_hyperbolic_range_eV": 0.0, "absorption_of_a_small_sphere_in_water_um2_per_um3": {"400 to 700 nm": 21, "700 to 1350 nm": 5.7}, "mean_interband_ε2_from_800_to_2500_nm": 28}, "structure": {"cell": {"a": 4.564, "c": 20.041}, "sites": [["Dy", "2c", "1/3", "2/3", 0.25], ["Pt", "4f", "1/3", "2/3", 0.0948], ["Pt", "4f", "1/3", "2/3", 0.6803], ["In", "4e", 0, 0, 0.1416], ["In", "4f", "1/3", "2/3", 0.5417]], "relaxed_in": "r²SCAN", "starting_structure": "a calculated one from the Materials Project"}, "ground_state": {"method": "r²SCAN", "program": "our DFT code", "energy_above_hull_meV_per_atom": 0, "magnetic_order_without_4f_moments": "none"}, "notes_on_the_results": {"notes": ["The free electrons' plasma energy is 5.10 eV (5.9 across c and 2.9 along c). The plasmon is given for light polarised across c, where the crystal conducts best. That polarisation's ε₁ first rises through zero at 2.79 eV, but with an ε₂ of 8.8 that is too damped to count as a plasmon. The lowest zero that is sharp, or has little loss, is the plasmon at 12.52 eV.", "Up to 8 eV, the mean ε₂ of the transitions between bands has a local peak of 22 at 1.7 eV. For light polarised across c, the ε₂ of the transitions between bands is already over 1 at 0.3 eV, the lowest energy that is looked at, so no onset is given. A clear window, in which it stays under 1 just above the plasmon, is looked for only where the plasmon lies under 5 eV.", "The absorption of a small sphere of it in water has no strong, clear peak between 0.5 and 5 eV, but rises to 56 μm² per μm³ by 5 eV. The sphere's plasmon needs ε₁ near −3.5 and a small ε₂.", "From 0.37 eV to 1.89 eV, ε₁ is negative for one polarisation and positive for another, and that is the widest of several such stretches. But to count as hyperbolic it has to be larger in size than ε₂ in both, and no such range is 0.05 eV wide. Within that stretch it comes nearest at 1.36 eV, where ε is −15 + 14i across c and 15 + 23i along c."]}, "run_times": {"this_property": ["Our DFT code, r²SCAN single point with independent-particle optics (18 atoms, 300 k-points, 292 bands, k·p interpolation between the k-points): 5.0 min on 4 vCPUs (AMD EPYC)."]}}